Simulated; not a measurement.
{"formula": "CsCdCmTe3", "space_group": "Cmcm", "property": "orbital make-up of the electronic states", "method": {"name": "r²SCAN+rVV10, with Löwdin's projections of the states", "program": "our DFT code", "known_error": "In our tests on 61 crystals, our DFT code and VASP agreed within 0.05 eV on a centre and 1 point on a share nine times in ten, but another choice of orbitals often changes a share by 10 to 60% of itself, and typically moves a centre by 0.1 eV, or by 0.3 for an early metal's d and 0.7 for a metal's p."}, "notes": ["Our DFT code projects the states on free atoms' orbitals, made orthogonal by Löwdin's method, and our own script averages over energy, so counts and shares are approximate.", "A shell's centre is the mean energy of the middle 80% of its filled states, over all its element's atoms, and its marks are the means around their 10% and 90% points. Its count includes its share of the bonds, so a formally empty shell has one too.", "In our tests against measurement (in arXiv:1505.05245 and arXiv:2007.11150), r²SCAN put the d states of Zn and Cd 1.6 to 3.2 eV too high.", "Energies are from the valence-band top, and states are counted down to −12 eV, or −17 for Cs 5p, Cd 4d, Cm 6d, Te 5s and Te 5p. A shell may have gaps between its marks, so its centre is a mean and needn't be a level. Weight in a distant band can pull a mark far out, and the centre too.", "In reality the 5f states of Cm are much changed by spin–orbit coupling and by correlation, which are left out, so their figures are only a rough guide.", "The shares of the highest filled and the lowest empty state are means over any states that are degenerate with them. Those within 0.3 eV can differ, since a flatter band nearby can outweigh that state.", "The rest of the states lies in shells that aren't named, such as most elements' outer s, or in no orbital, as between the atoms. Most metals' empty p shells aren't projected on, so their neighbours' counts and shares take in part of that weight.", "The empty d shell of Cs isn't projected on, so the other atoms' shares take in part of that weight.", "The d shell of Cm is wide enough to take in part of the neighbours' states, so its weight in the filled states can be too high.", "These states are calculated without spin–orbit coupling, which would split Cs 5p and Te 5p.", "The remaining notes are on the crystal's structure and ground state.", "Nearly all the compounds of Cm from which the hull is built are copies of like elements' compounds, so a missing competing phase is likelier than usual.", "The gap in r²SCAN+rVV10 is typically 20 to 30% too narrow, by our tests.", "With spin–orbit coupling a gap in r²SCAN+rVV10 is usually too narrow, so it needn't be nearer the real one than the gap without.", "r²SCAN+rVV10 can choose the wrong magnetic order, or give one to a crystal that really has none."], "caution": "The crystal's structure or ground state is in some doubt; see the notes after the results.", "structure": {"cell": {"a": 4.55, "b": 16.683, "c": 11.915}, "sites": [["Cs", "4c", 0, 0.2524, 0.25], ["Cd", "4c", 0, 0.5408, 0.25], ["Cm", "4a", 0, 0, 0], ["Te", "4c", 0, 0.9358, 0.25], ["Te", "8f", 0, 0.3734, 0.5486]], "relaxed_in": "r²SCAN+rVV10", "starting_structure": "a guess, made by putting other elements into another crystal's structure, with its cell estimated from like compounds, by learned potentials and a fit to DFT's volumes"}, "values": {"filled_shells": {"Cs 5p": {"electrons_per_atom": 6.0, "centre_eV": -8.41, "lower_mark_eV": -8.7, "upper_mark_eV": -8.2}, "Cd 4d": {"electrons_per_atom": 10.0, "centre_eV": -8.47, "lower_mark_eV": -9.0, "upper_mark_eV": -8.2}, "Cm 6d": {"electrons_per_atom": 2.0, "centre_eV": null, "lower_mark_eV": null, "upper_mark_eV": -1.1}, "Cm 5f": {"electrons_per_atom": 7.2, "centre_eV": -3.16, "lower_mark_eV": -3.3, "upper_mark_eV": -2.8}, "Te 5s": {"electrons_per_atom": 1.8, "centre_eV": -10.34, "lower_mark_eV": -11.0, "upper_mark_eV": -7.7}, "Te 5p": {"electrons_per_atom": 4.8, "centre_eV": -1.68, "lower_mark_eV": -3.5, "upper_mark_eV": -0.6}}, "shares_within_0.3_eV_of_the_valence_band_top_percent": {"Te 5p": 87, "Cm 5f": 8, "Cm 6d": 2, "Cd 4d": 1, "the rest": 2}, "shares_within_0.3_eV_of_the_conduction_band_bottom_percent": {"Cm 5f": 87, "Cm 6d": 6, "Te 5p": 2, "the rest": 5}, "shares_of_the_highest_filled_state_percent": {"Te 5p": 88, "Cm 5f": 10, "Cd 4d": 1, "the rest": 2}, "shares_of_the_lowest_empty_state_percent": {"Cm 5f": 60, "Cm 6d": 16, "Te 5p": 4, "the rest": 19}}, "ground_state": {"method": "r²SCAN+rVV10", "program": "our DFT code", "energy_above_hull_meV_per_atom": 0, "magnetic_order": "antiferromagnetic"}, "notes_on_the_results": {"notes": ["Part of Cm 6d lies far down, among the s bands, which pull its lower mark down to −10.1 eV, and can pull its centre too, which comes out at −2.92 eV, so neither is given as a value.", "The highest energy at which Cs 5p holds most of the states is −8.24 eV, with no empty range between that and the next filled states.", "The remaining notes are on the crystal's structure and ground state.", "The ground state's band edges weren't searched for again with spin–orbit coupling, so its gap with that may be too wide."]}, "run_times": {"this_property": ["Our DFT code, r²SCAN+rVV10 single point with density of states (24 atoms, 3×3×3 k-mesh, 245-point k-mesh for the density of states, spin-polarised): 9.2 min on 16 vCPUs (Intel Xeon)."]}}